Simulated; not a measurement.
{"material": "amorphous SiO₂/largely crystalline HfO₂ with an oxide layer of 75% La and 25% Nb", "family": "dipole layers between amorphous silica and largely crystalline hafnia", "design": {"dopant": "Nb", "codopant": "La", "share": 75}, "added_cations_1e14_per_cm2": {"La": 5.44, "Nb": 1.81}, "method": "Learned potentials made this structure. NEP89 quenched the two films, and PET-MAD relaxed them, and then, with every mass set to 25 u, melted the middle of the stack at 5000 K, held it at 3200 K for 4.5 ps, cooled it to 1400 K in 9 ps and then to 100 K, and relaxed it. r²SCAN at 500 eV (PAW, Γ point, dipole correction) then relaxed it for up to 12 steps, towards 0.12 eV/Å. Atoms tagged 0 stayed where the potentials put them, and those tagged 2 moved as one body. The undoped stacks' and crystalline oxides' values were calculated beforehand in the DFT code, with the same PAW files. A threshold shift is the vacuum step of a blank, which is the same stack with a layer of HfO₂, less this stack's.", "check_against_measurements": "This method missed its check: for six elements, differences between mean shifts were 0.32 V off, where 0.25 was allowed and predicting no change gives 0.44. That supports a large change's direction, and not its size. The other quantities are unchecked. No measured shift was compared for Nb.", "limits": "There is no silicon channel, gate metal or fixed charge, and the layer was put at the interface by hand. The potentials have no explicit long-range electrostatics. PET-MAD's energies favour large dipoles more than r²SCAN's do, so it probably exaggerates differences between layers. The slab's free faces can set its gap. The melt's height is fixed by an assumed volume for each oxide, which the added thickness mostly repeats.", "note": "This is one small glass. Its step scatters from glass to glass by 0.6 to 1.2 V, depending on the layer, so only the mean of many is a prediction. A state's shares are as the DFT code divides it among the atoms, and another division would give other shares.", "zero_of_the_shifts": "The blank only adds HfO₂ to HfO₂, which should shift nothing, yet its vacuum step lies 0.26 ± 0.05 V from that of the stack with no layer, for an unknown cause. So the zero of these shifts is unsure by about that much, and those from the blank were mostly more negative than the measured ones.", "threshold_shift_of_all_cells_V": {"mean": -0.548, "standard_error": 0.065, "cells": 128, "mean_from_the_stack_with_no_layer": -0.283}, "r2SCAN": {"vacuum_step_hafnia_less_silica_eV": -1.385, "slab_gap_eV": 3.987, "highest_filled_state_shares": {"O": 0.92, "Si": 0.01, "Hf": 0.0, "Nb": 0.0, "La": 0.06}, "lowest_empty_state_shares": {"O": 0.35, "Si": 0.02, "Hf": 0.03, "Nb": 0.53, "La": 0.07}, "threshold_shift_V": -0.255, "largest_force_left_eV_per_angstrom": 0.412, "dopants": {"La": {"effective_coordination_number": 4.57, "oxygen_bond_angstrom": 2.369, "share_of_its_oxygens_on_Si": 0.22, "share_of_its_oxygens_on_Hf": 0.57}, "Nb": {"effective_coordination_number": 4.75, "oxygen_bond_angstrom": 1.924, "share_of_its_oxygens_on_Si": 0.3, "share_of_its_oxygens_on_Hf": 0.4}}, "Si_O_Si_bridges": 44, "oxygens_on_one_Si": 8, "O_O_bonds": 0}, "HSE06_on_that_structure": {"vacuum_step_hafnia_less_silica_eV": -1.517, "slab_gap_eV": 5.076}, "structure_from_the_learned_potentials": {"cell_angstrom": [10.5, 10.5, 30.0], "elements": "O O Si O Si O Si O O O O Si O Si O O Si O O O O O O Si O O O O Si O O O Si Si Si O O Si O O Si O Si O O Si Si O O Si O Si Si O Si Si O O O O O O O O O O O Si O O Si Si O O Hf Hf O O O Hf Hf O O O O Hf Hf O Hf O Hf Hf O O O O O O O Hf Hf O O O O O O O O O Hf Hf O O O Hf Hf O O Hf O Hf O O O O Hf O Hf Hf O Hf Hf O O O O O Hf O Hf O O O Nb O O La La O O La O O La O La O O O O Nb La O O O", "tags": "0000110011101101010100000011000010000101101100111010111101000110010010101112212211121221222121112122111121111221121212222122211122211222121212211111111111111111111111", "positions_angstrom": [[2.664, 7.051, 7.69], [5.564, 3.476, 8.162], [6.219, 0.589, 7.192], [2.446, 10.055, 9.102], [3.899, 4.228, 12.063], [5.806, 1.052, 10.475], [6.163, 3.412, 6.661], [1.375, 8.033, 5.658], [8.229, 10.35, 10.286], [6.703, 6.504, 10.24], [8.869, 8.954, 12.407], [8.824, 4.387, 7.479], [7.594, 6.642, 13.509], [4.711, 2.47, 14.367], [7.292, 1.156, 8.304], [0.57, 5.276, 10.421], [5.41, 6.345, 6.168], [4.118, 7.139, 10.018], [6.736, 7.254, 5.858], [0.253, 9.821, 10.552], [0.376, 8.959, 7.909], [8.032, 5.595, 8.159], [9.531, 3.603, 8.72], [0.558, 3.048, 8.742], [3.46, 4.846, 8.74], [6.916, 9.828, 6.457], [0.416, 6.978, 12.421], [3.874, 10.387, 11.972], [0.179, 8.973, 6.311], [4.008, 6.889, 5.474], [3.392, 2.081, 8.762], [5.607, 4.732, 5.844], [0.894, 3.99, 11.325], [7.649, 8.38, 6.649], [3.836, 6.4, 8.617], [9.908, 4.815, 6.339], [5.872, 1.86, 6.195], [9.388, 10.118, 11.383], [5.21, 6.528, 7.766], [1.365, 7.711, 10.042], [8.963, 2.376, 12.247], [7.77, 8.082, 8.26], [5.332, 6.79, 11.045], [9.254, 7.059, 10.167], [9.162, 8.438, 6.012], [3.307, 0.58, 8.139], [7.952, 6.807, 9.233], [9.763, 0.96, 12.2], [10.116, 3.602, 12.257], [0.934, 4.253, 6.233], [4.206, 3.893, 13.647], [4.21, 3.451, 9.026], [7.34, 1.166, 9.955], [6.579, 10.262, 12.52], [1.11, 9.163, 9.33], [5.293, 0.605, 11.977], [0.987, 2.714, 5.612], [4.37, 3.475, 10.692], [1.383, 4.032, 7.763], [1.86, 5.415, 5.6], [4.829, 0.07, 7.888], [1.107, 2.815, 10.23], [8.055, 2.374, 10.849], [2.594, 0.757, 6.684], [7.766, 3.491, 6.68], [2.328, 9.021, 18.631], [0.278, 0.039, 5.804], [2.464, 6.873, 6.07], [5.552, 7.978, 12.09], [0.528, 1.597, 7.993], [0.235, 6.803, 10.833], [1.073, 1.298, 6.463], [6.157, 7.088, 16.886], [0.765, 7.56, 16.172], [8.922, 5.126, 20.377], [2.453, 8.759, 24.106], [0.982, 8.762, 22.712], [2.408, 7.017, 20.412], [8.953, 8.77, 22.505], [2.455, 1.757, 24.105], [8.91, 8.911, 20.283], [10.13, 0.043, 20.8], [7.495, 8.421, 18.823], [1.307, 0.01, 24.526], [5.34, 1.844, 13.014], [2.454, 5.255, 24.103], [10.371, 3.508, 22.99], [2.318, 0.033, 20.634], [7.708, 5.26, 24.09], [3.752, 7.007, 24.475], [5.117, 7.009, 23.0], [3.463, 1.748, 20.432], [3.751, 0.008, 24.481], [3.673, 1.527, 15.103], [10.074, 4.916, 18.772], [7.619, 0.065, 20.378], [8.954, 1.759, 22.508], [8.777, 10.358, 16.241], [0.986, 5.257, 22.707], [5.115, 0.009, 23.002], [3.448, 5.264, 20.334], [7.303, 5.513, 19.276], [4.856, 0.053, 20.835], [4.956, 6.99, 20.78], [3.699, 8.763, 22.52], [7.383, 2.041, 18.632], [9.712, 7.026, 20.703], [4.885, 3.548, 20.887], [6.116, 10.432, 17.082], [6.229, 8.76, 22.706], [5.118, 3.508, 22.999], [7.336, 8.842, 16.623], [10.166, 3.451, 20.872], [6.231, 1.757, 22.713], [2.19, 1.804, 18.78], [10.372, 7.009, 22.988], [3.467, 8.792, 20.347], [9.004, 7.012, 24.458], [6.561, 0.007, 24.524], [7.706, 8.76, 24.091], [8.957, 5.261, 22.505], [5.929, 6.986, 18.895], [1.307, 3.509, 24.526], [9.002, 0.012, 24.468], [3.703, 1.756, 22.519], [2.198, 4.967, 18.696], [0.979, 0.089, 19.019], [4.857, 5.17, 18.785], [7.709, 1.758, 24.095], [10.369, 0.012, 22.992], [3.751, 3.504, 24.475], [6.06, 0.202, 19.09], [8.769, 1.782, 20.3], [6.231, 5.26, 22.705], [6.562, 3.512, 24.521], [1.31, 7.006, 24.521], [2.349, 3.498, 20.754], [9.002, 3.511, 24.461], [0.988, 3.436, 19.242], [3.703, 5.255, 22.519], [6.161, 3.596, 19.352], [0.985, 1.76, 22.71], [6.563, 7.011, 24.519], [10.144, 1.806, 18.823], [7.097, 8.536, 13.104], [4.729, 5.631, 12.007], [1.084, 10.466, 16.881], [6.276, 5.458, 15.087], [7.956, 2.169, 15.851], [8.24, 4.665, 15.575], [6.458, 8.847, 14.793], [3.569, 10.159, 16.44], [2.267, 4.272, 12.123], [8.222, 2.501, 13.648], [0.949, 6.966, 18.459], [10.112, 9.022, 18.706], [9.701, 6.198, 14.44], [7.633, 3.468, 20.722], [5.854, 3.047, 15.406], [4.897, 1.873, 18.963], [8.855, 7.883, 15.711], [10.457, 9.3, 15.89], [2.392, 8.965, 12.897], [0.48, 9.619, 14.21], [4.911, 8.866, 18.889], [3.318, 8.822, 14.799]]}, "structure_after_r2SCAN": {"cell_angstrom": [10.5, 10.5, 30.0], "elements": "O O Si O Si O Si O O O O Si O Si O O Si O O O O O O Si O O O O Si O O O Si Si Si O O Si O O Si O Si O O Si Si O O Si O Si Si O Si Si O O O O O O O O O O O Si O O Si Si O O Hf Hf O O O Hf Hf O O O O Hf Hf O Hf O Hf Hf O O O O O O O Hf Hf O O O O O O O O O Hf Hf O O O Hf Hf O O Hf O Hf O O O O Hf O Hf Hf O Hf Hf O O O O O Hf O Hf O O O Nb O O La La O O La O O La O La O O O O Nb La O O O", "tags": "0000110011101101010100000011000010000101101100111010111101000110010010101112212211121221222121112122111121111221121212222122211122211222121212211111111111111111111111", "positions_angstrom": [[2.664, 7.051, 7.69], [5.564, 3.476, 8.162], [6.219, 0.589, 7.192], [2.446, 10.055, 9.102], [3.93, 4.215, 12.012], [5.863, 1.149, 10.456], [6.163, 3.412, 6.661], [1.375, 8.033, 5.658], [8.368, 10.506, 10.172], [6.716, 6.514, 10.235], [8.96, 8.951, 12.177], [8.824, 4.387, 7.479], [7.459, 6.608, 13.349], [4.833, 2.402, 14.315], [7.292, 1.156, 8.304], [0.683, 5.314, 10.262], [5.41, 6.345, 6.168], [4.127, 7.098, 10.055], [6.736, 7.254, 5.858], [0.33, 9.992, 10.521], [0.376, 8.959, 7.909], [8.032, 5.595, 8.159], [9.531, 3.603, 8.72], [0.558, 3.048, 8.742], [3.46, 4.846, 8.74], [6.916, 9.828, 6.457], [0.411, 6.843, 12.35], [3.993, 10.449, 11.958], [0.179, 8.973, 6.311], [4.008, 6.889, 5.474], [3.392, 2.081, 8.762], [5.607, 4.732, 5.844], [0.959, 4.069, 11.243], [7.649, 8.38, 6.649], [3.836, 6.4, 8.617], [9.908, 4.815, 6.339], [5.872, 1.86, 6.195], [9.45, 10.242, 11.33], [5.21, 6.528, 7.766], [1.352, 7.796, 10.076], [8.974, 2.546, 12.154], [7.77, 8.082, 8.26], [5.382, 6.799, 11.092], [9.278, 7.034, 10.109], [9.162, 8.438, 6.012], [3.307, 0.58, 8.139], [7.95, 6.805, 9.221], [9.685, 1.079, 12.22], [10.165, 3.731, 12.154], [0.934, 4.253, 6.233], [4.213, 3.716, 13.526], [4.21, 3.451, 9.026], [7.39, 1.263, 9.924], [6.752, 10.161, 12.254], [1.088, 9.225, 9.324], [5.45, 0.582, 11.939], [0.987, 2.714, 5.612], [4.404, 3.452, 10.671], [1.383, 4.032, 7.763], [1.86, 5.415, 5.6], [4.829, 0.07, 7.888], [1.143, 2.832, 10.216], [8.07, 2.518, 10.77], [2.594, 0.757, 6.684], [7.766, 3.491, 6.68], [2.624, 9.241, 18.105], [0.278, 0.039, 5.804], [2.464, 6.873, 6.07], [5.551, 7.992, 12.13], [0.528, 1.597, 7.993], [0.244, 6.787, 10.761], [1.073, 1.298, 6.463], [6.317, 7.384, 16.475], [0.467, 7.655, 15.759], [9.214, 5.418, 19.882], [2.728, 9.069, 23.6], [1.257, 9.072, 22.207], [2.677, 7.304, 19.933], [9.228, 9.08, 22.0], [2.73, 2.067, 23.6], [9.195, 9.213, 19.808], [10.408, 0.363, 20.305], [7.804, 8.665, 18.341], [1.582, 0.32, 24.021], [5.638, 1.71, 13.087], [2.729, 5.565, 23.598], [10.646, 3.818, 22.485], [2.583, 0.304, 20.069], [7.982, 5.57, 23.584], [4.027, 7.318, 23.97], [5.392, 7.319, 22.495], [3.707, 2.037, 19.924], [4.026, 0.318, 23.975], [3.824, 1.414, 15.019], [10.33, 5.188, 18.252], [7.902, 0.355, 19.893], [9.229, 2.069, 22.002], [9.052, 10.584, 15.852], [1.26, 5.568, 22.202], [5.39, 0.319, 22.497], [3.715, 5.558, 19.826], [7.57, 5.832, 18.867], [5.11, 0.355, 20.359], [5.208, 7.304, 20.294], [3.974, 9.073, 22.014], [7.647, 2.328, 18.209], [10.024, 7.315, 20.204], [5.158, 3.895, 20.398], [6.478, 10.788, 16.671], [6.504, 9.07, 22.201], [5.393, 3.818, 22.494], [7.524, 9.138, 16.188], [10.462, 3.739, 20.358], [6.506, 2.067, 22.208], [2.452, 2.1, 18.264], [10.647, 7.319, 22.483], [3.739, 9.074, 19.844], [9.279, 7.322, 23.953], [6.836, 0.317, 24.019], [7.981, 9.07, 23.586], [9.232, 5.571, 22.0], [6.221, 7.282, 18.452], [1.582, 3.819, 24.021], [9.277, 0.322, 23.963], [3.978, 2.066, 22.014], [2.474, 5.267, 18.185], [1.262, 0.366, 18.426], [5.136, 5.47, 18.276], [7.984, 2.068, 23.59], [10.644, 0.322, 22.487], [4.026, 3.815, 23.97], [6.323, 0.54, 18.653], [9.075, 2.071, 19.808], [6.506, 5.57, 22.2], [6.837, 3.823, 24.016], [1.584, 7.316, 24.016], [2.618, 3.795, 20.239], [9.277, 3.821, 23.956], [1.272, 3.726, 18.714], [3.978, 5.565, 22.014], [6.441, 3.925, 18.885], [1.26, 2.07, 22.205], [6.838, 7.321, 24.014], [10.409, 2.085, 18.286], [7.266, 8.555, 13.088], [4.801, 5.593, 12.031], [1.32, 10.534, 16.336], [6.102, 5.494, 14.907], [8.072, 2.367, 15.708], [8.117, 4.852, 15.556], [6.327, 9.198, 14.601], [3.949, 9.886, 15.982], [2.317, 4.376, 12.049], [8.224, 2.854, 13.511], [1.174, 7.248, 18.007], [10.398, 9.308, 18.267], [9.603, 6.211, 14.279], [7.934, 3.764, 20.24], [5.865, 3.121, 15.361], [5.171, 2.2, 18.52], [8.722, 8.356, 14.745], [10.615, 9.511, 15.299], [2.695, 8.716, 12.532], [0.777, 9.73, 13.663], [5.204, 9.19, 18.402], [3.373, 8.373, 14.546]]}, "run_times": ["melt and quench of 2 cells with the learned potential PET-MAD, 64 runs (166 atoms): 2,450 to 6,468 s each on 4 vCPUs (AMD EPYC, Intel Xeon).", "r²SCAN relaxation, 128 runs (166 atoms): 124 to 1,191 s each on 16 vCPUs (AMD EPYC, Intel Xeon).", "HSE06 single point, 4 runs (166 atoms): 526 to 824 s each on 16 vCPUs (AMD EPYC, Intel Xeon)."]}